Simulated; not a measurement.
{"formula": "Ca3MnO4", "space_group": "Pmmm", "property": "orbital make-up of the electronic states", "method": {"name": "r²SCAN+U (U = 1.7 eV on Mn), with Löwdin's projections of the states", "program": "our DFT code", "known_error": "In our tests on eleven compounds of Cr to Ni, VASP's U, which acts on other orbitals than our DFT code's, gave the d states 1 to 9 points more of the valence edge, in one made the lowest empty state another band's, and moved the d states' centre up by up to 0.4 eV and the anion's p down by up to 0.6 in the five where those were compared, while another choice of orbitals often changes a share by 10 to 60% of itself."}, "notes": ["Our DFT code projects the states on free atoms' orbitals, made orthogonal by Löwdin's method, and our own script averages over energy, so counts and shares are approximate.", "A shell's centre is the mean energy of the middle 80% of its filled states, over all its element's atoms, and its marks are the means around their 10% and 90% points. Its count includes its share of the bonds, so a formally empty shell has one too.", "What a shell has below the lowest energy that is counted, as in the 2s bands of N, O and F, is left out, so its count can be short.", "Energies are from the valence-band top, and states are counted down to −12 eV. A shell may have gaps between its marks, so its centre is a mean and needn't be a level. Weight in a distant band can pull a mark far out, and the centre too.", "The U lowers the filled states of the shell that it acts on and raises the empty ones, so these figures depend on its size.", "The shares of the highest filled and the lowest empty state are means over any states that are degenerate with them. Those within 0.3 eV can differ, since a flatter band nearby can outweigh that state.", "The rest of the states lies in shells that aren't named, such as most elements' outer s, or in no orbital, as between the atoms. Most metals' empty p shells aren't projected on, so their neighbours' counts and shares take in part of that weight.", "The empty d shell of Ca is projected on for the shares, and not for the counts.", "The d shell of Ca is wide enough to take in part of the neighbours' states, so its weight in the filled states can be too high.", "The remaining notes are on the crystal's structure and ground state.", "In our tests on oxides of divalent Mn or Ni, the gap in r²SCAN with a U was mostly too narrow, by up to 1.8 eV.", "r²SCAN+U can choose the wrong magnetic order, or give one to a crystal that really has none."], "structure": {"cell": {"a": 3.324, "b": 4.726, "c": 6.64}, "sites": [["Ca", "1a", 0, 0, 0], ["Ca", "2t", 0.5, 0.5, 0.2563], ["Mn", "1c", 0, 0, 0.5], ["O", "1e", 0, 0.5, 0], ["O", "1g", 0, 0.5, 0.5], ["O", "2s", 0.5, 0, 0.2617]], "relaxed_in": "r²SCAN+U (U = 1.7 eV on Mn)", "starting_structure": "a calculated one from the Open Quantum Materials Database"}, "values": {"filled_shells": {"Mn 3d": {"electrons_per_atom": 5.2, "centre_eV": -2.65, "lower_mark_eV": -3.9, "upper_mark_eV": -0.4}, "O 2p": {"electrons_per_atom": 5.4, "centre_eV": -2.32, "lower_mark_eV": -3.7, "upper_mark_eV": -1.2}}, "shares_within_0.3_eV_of_the_valence_band_top_percent": {"O 2p": 52, "Mn 3d": 40, "Ca 3d": 4, "the rest": 4}, "shares_within_0.3_eV_of_the_conduction_band_bottom_percent": {"Ca 3d": 67, "Mn 3d": 25, "O 2p": 2, "the rest": 5}, "shares_of_the_highest_filled_state_percent": {"O 2p": 56, "Mn 3d": 39, "Ca 3d": 3, "the rest": 3}, "shares_of_the_lowest_empty_state_percent": {"Ca 3d": 75, "Mn 3d": 22, "O 2p": 1, "the rest": 2}}, "ground_state": {"method": "r²SCAN+U", "program": "our DFT code", "energy_above_hull_meV_per_atom": 21, "magnetic_order": "antiferromagnetic"}, "run_times": {"this_property": ["Our DFT code, r²SCAN+U single point with density of states, 2 runs (16 atoms, 5×5×5 k-mesh, 11×11×11 k-mesh for the density of states, spin-polarised): 39 to 41 s each on 16 vCPUs (AMD EPYC).", "Of these, the runs added for the analysis of the shells (methods run: r²SCAN+U) used 10 vCPU-minutes.", "Of these, the runs added for the analysis of the band edges (methods run: r²SCAN+U) used 11 vCPU-minutes.", "A calculation may also rest on runs that weren't added for it."]}}